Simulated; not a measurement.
{"formula": "Zr3Fe8Sn", "space_group": "R3m", "property": "Bader charges", "method": {"name": "r²SCAN, with Bader's analysis of the density", "program": "our DFT code", "known_error": "In our tests on over 100 crystals, our DFT code's and VASP's mean charges of an element differed by 0.01 e in the median, and by about 0.3 e at most, in perchlorates, where our DFT code's match a calculation with all the electrons."}, "notes": ["Sites are numbered by element in the order of the structure's list, and are given only where an element's atoms differ by 0.05 e or more.", "A Bader charge is not an oxidation state: in a salt it's usually smaller, and in an alloy it also counts how the atoms share the space.", "Our own script averages the atoms' charges, and gives any maximum of the density on a bond between two like atoms of a non-metal or metalloid to those atoms.", "Electrons between the atoms, as in an electride, count as an atom's unless the density has a maximum there.", "The values leave out spin–orbit coupling.", "The remaining notes are on the crystal's structure and ground state.", "r²SCAN puts the magnetic metals Cr, Fe and Co too low in energy beside many of their compounds, so one that has been made can seem unstable, most of all where that element is among its competing phases.", "r²SCAN can give a metal moments that are too large, or that the real one lacks, and can choose the wrong order."], "values": {"mean_charges_e": {"Zr": 1.36, "Fe": -0.47, "Sn": -0.3}, "charges_of_unlike_sites_e": {"Fe1": -0.33, "Fe2": -0.59, "Fe3": -0.52, "Fe4": -0.43}, "mean_basin_volumes_Å3": {"Zr": 14.3, "Fe": 14.3, "Sn": 20.5}}, "structure": {"cell": {"a": 5.005, "c": 24.569}, "sites": [["Zr", "3a", 0, 0, 0], ["Zr", "3a", 0, 0, 0.1263], ["Zr", "3a", 0, 0, 0.503], ["Fe", "3a", 0, 0, 0.3137], ["Fe", "3a", 0, 0, 0.8135], ["Fe", "9b", 0.1663, 0.8337, 0.3974], ["Fe", "9b", 0.1675, 0.8325, 0.8963], ["Sn", "3a", 0, 0, 0.6269]], "relaxed_in": "r²SCAN", "starting_structure": "a calculated one from the Alexandria database"}, "ground_state": {"method": "r²SCAN", "program": "our DFT code", "energy_above_hull_meV_per_atom": 36, "magnetic_order": "ferrimagnetic"}, "run_times": {"this_property": ["Our DFT code, r²SCAN single point with Bader charges (12 atoms, 512 k-points, spin-polarised): 66 s on 16 vCPUs (AMD EPYC)."]}}